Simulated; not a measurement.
{"material": "amorphous SiO₂/largely crystalline HfO₂ with an oxide layer of 75% Tc and 25% Te", "family": "dipole layers between amorphous silica and largely crystalline hafnia", "design": {"dopant": "Te", "codopant": "Tc", "share": 75}, "added_cations_1e14_per_cm2": {"Tc": 5.44, "Te": 1.81}, "method": "Learned potentials made this structure. NEP89 quenched the two films, and PET-MAD relaxed them, and then, with every mass set to 25 u, melted the middle of the stack at 5000 K, held it at 3200 K for 4.5 ps, cooled it to 1400 K in 9 ps and then to 100 K, and relaxed it. r²SCAN at 500 eV (PAW, Γ point, dipole correction) then relaxed it for up to 12 steps, towards 0.12 eV/Å. Atoms tagged 0 stayed where the potentials put them, and those tagged 2 moved as one body. The undoped stacks' and crystalline oxides' values were calculated beforehand in the DFT code, with the same PAW files. A threshold shift is the vacuum step of a blank, which is the same stack with a layer of HfO₂, less this stack's. In trials with Tc alone, no chain of bonds joined the silica to the hafnia in 8 of 11 cells. The shift of such a cell is that of two separate faces with the oxide between them, and not of a bonded gate stack.", "check_against_measurements": "This method missed its check: for six elements, differences between mean shifts were 0.32 V off, where 0.25 was allowed and predicting no change gives 0.44. That supports a large change's direction, and not its size. The other quantities are unchecked. No measured shift was compared for Tc. No measured shift was compared for Te.", "limits": "There is no silicon channel, gate metal or fixed charge, and the layer was put at the interface by hand. The potentials have no explicit long-range electrostatics. PET-MAD's energies favour large dipoles more than r²SCAN's do, so it probably exaggerates differences between layers. The slab's free faces can set its gap. The melt's height is fixed by an assumed volume for each oxide, which the added thickness mostly repeats.", "note": "This is one small glass. Its step scatters from glass to glass by 0.6 to 1.2 V, depending on the layer, so only the mean of many is a prediction. A state's shares are as the DFT code divides it among the atoms, and another division would give other shares.", "zero_of_the_shifts": "The blank only adds HfO₂ to HfO₂, which should shift nothing, yet its vacuum step lies 0.26 ± 0.05 V from that of the stack with no layer, for an unknown cause. So the zero of these shifts is unsure by about that much, and those from the blank were mostly more negative than the measured ones.", "left_out_of_the_mean_because": "the gap was under 0.2 eV", "r2SCAN": {"vacuum_step_hafnia_less_silica_eV": 0.835, "slab_gap_eV": 0.063, "highest_filled_state_shares": {"Si": 0.0, "O": 0.95, "Hf": 0.04, "Tc": 0.0, "Te": 0.0}, "lowest_empty_state_shares": {"Si": 0.01, "O": 0.5, "Hf": 0.0, "Tc": 0.49, "Te": 0.0}, "threshold_shift_V": -2.809, "largest_force_left_eV_per_angstrom": 0.537, "dopants": {"Tc": {"effective_coordination_number": 3.97, "oxygen_bond_angstrom": 1.727, "share_of_its_oxygens_on_Si": 0.15, "share_of_its_oxygens_on_Hf": 0.35}, "Te": {"effective_coordination_number": 3.37, "oxygen_bond_angstrom": 1.969, "share_of_its_oxygens_on_Si": 0.29, "share_of_its_oxygens_on_Hf": 0.71}}, "Si_O_Si_bridges": 43, "oxygens_on_one_Si": 10, "O_O_bonds": 0}, "structure_from_the_learned_potentials": {"cell_angstrom": [10.5, 10.5, 32.0], "elements": "Si Si O O O Si O Si Si O O Si O O Si O O O O O O Si O O Si Si Si Si O O O Si O O O O Si O Si O O O O O Si O O O Si O O Si O Si O O Si O O O Si O Si O O O O O Si O Si O O O O Hf O Hf O Hf O O Hf O Hf Hf O O Hf O O O Hf O Hf O Hf O O O Hf O Hf O Hf Hf O Hf O O O O O O O O O O O O Hf O O O O Hf Hf O O Hf O O O Hf Hf Hf O Hf O O Hf O O O O Tc O O O O O O Tc O O Tc O O O O Te Te Tc O Tc O O O O O O O O O O Tc O", "tags": "011011000100011110110110101111011001110111111100100100111010000011000100212111112222122221121212211111221112212111212121221212121222212221112211111111111111111111111111111111111", "positions_angstrom": [[5.265, 9.789, 6.319], [7.564, 5.761, 9.339], [9.274, 8.023, 15.349], [4.364, 3.748, 6.724], [8.705, 5.43, 10.464], [5.055, 0.85, 18.209], [2.082, 4.79, 7.375], [4.171, 7.804, 8.333], [0.012, 1.104, 7.046], [3.394, 9.365, 11.968], [4.382, 6.175, 8.052], [0.307, 8.926, 6.055], [2.952, 1.602, 7.529], [2.192, 4.382, 23.02], [9.266, 8.371, 11.434], [10.063, 1.182, 13.748], [7.968, 1.249, 12.157], [5.263, 8.869, 7.697], [9.548, 3.085, 11.096], [9.59, 9.78, 12.103], [6.665, 4.502, 8.845], [3.756, 7.871, 11.507], [1.784, 2.926, 9.284], [0.81, 10.486, 6.158], [0.239, 10.396, 13.059], [8.231, 9.89, 6.292], [0.341, 7.961, 14.92], [6.605, 6.942, 11.777], [2.62, 6.813, 11.979], [1.386, 0.493, 12.114], [0.596, 0.721, 8.544], [8.122, 2.322, 10.987], [8.252, 3.072, 13.971], [3.448, 6.298, 5.683], [4.139, 8.991, 5.393], [7.891, 7.841, 12.131], [2.852, 0.303, 11.528], [7.858, 1.992, 9.39], [2.056, 1.378, 8.862], [0.819, 6.665, 13.974], [9.136, 8.405, 9.849], [0.806, 9.292, 14.092], [6.535, 6.695, 10.184], [9.108, 4.223, 17.412], [10.052, 4.515, 10.485], [3.764, 1.503, 12.141], [1.498, 8.148, 5.264], [10.365, 4.466, 8.851], [8.478, 1.443, 13.687], [6.758, 9.815, 5.633], [2.825, 8.132, 7.474], [6.542, 3.01, 9.425], [8.307, 6.558, 8.144], [2.994, 7.885, 5.867], [3.939, 7.95, 9.908], [2.855, 0.488, 9.93], [1.072, 6.47, 12.356], [8.932, 0.849, 6.683], [0.096, 7.523, 11.668], [9.318, 9.075, 5.365], [3.603, 5.219, 6.944], [0.397, 2.699, 6.936], [4.455, 2.186, 7.331], [5.073, 0.924, 6.494], [6.7, 3.195, 11.058], [0.644, 5.075, 11.576], [5.297, 2.321, 8.73], [10.45, 8.149, 7.473], [1.056, 3.74, 8.044], [5.171, 7.508, 12.221], [9.045, 8.014, 8.302], [8.076, 9.159, 7.725], [2.106, 5.666, 26.677], [8.113, 8.258, 19.659], [9.102, 5.666, 26.673], [8.242, 0.259, 19.523], [6.896, 1.741, 20.528], [6.094, 8.435, 20.382], [6.264, 6.877, 21.541], [9.488, 3.162, 21.405], [9.095, 2.857, 26.733], [2.101, 0.416, 26.683], [0.353, 1.708, 26.311], [0.357, 0.454, 24.727], [7.21, 0.002, 16.501], [9.108, 9.545, 25.213], [9.107, 0.417, 26.684], [0.352, 3.18, 24.924], [3.854, 6.956, 26.309], [9.13, 2.202, 19.586], [0.241, 8.219, 19.138], [5.604, 8.106, 26.736], [7.279, 5.566, 22.592], [5.599, 0.416, 26.669], [9.489, 8.304, 21.224], [7.362, 0.449, 24.726], [2.105, 4.294, 25.205], [5.333, 2.408, 18.666], [0.692, 1.999, 21.364], [6.265, 10.306, 18.704], [1.97, 1.663, 19.768], [5.637, 9.796, 23.175], [9.099, 4.291, 25.207], [7.34, 5.702, 24.727], [0.38, 5.753, 22.534], [3.861, 0.057, 22.376], [6.958, 4.424, 18.841], [5.597, 4.296, 25.209], [2.106, 2.858, 26.734], [5.155, 7.776, 18.593], [2.104, 8.108, 26.735], [2.053, 10.007, 23.138], [5.279, 1.797, 22.806], [5.569, 4.473, 23.143], [7.358, 8.426, 24.924], [6.487, 8.6, 16.314], [5.599, 5.664, 26.687], [9.341, 9.446, 23.024], [3.842, 0.447, 24.722], [9.203, 4.392, 23.119], [5.605, 9.537, 25.206], [5.596, 2.856, 26.734], [4.921, 4.07, 20.739], [3.855, 8.422, 24.916], [2.801, 3.57, 19.447], [3.849, 1.707, 26.303], [3.944, 3.422, 22.555], [3.851, 3.17, 24.908], [3.265, 1.831, 21.449], [7.353, 6.955, 26.311], [0.357, 8.426, 24.914], [0.358, 5.703, 24.722], [7.346, 3.176, 24.914], [0.24, 0.331, 22.494], [0.357, 6.96, 26.305], [2.106, 9.544, 25.207], [3.858, 5.699, 24.725], [7.002, 0.793, 22.69], [0.891, 7.998, 16.499], [1.07, 0.273, 18.388], [7.35, 1.71, 26.305], [9.109, 8.106, 26.736], [4.167, 5.416, 17.815], [4.254, 7.118, 15.845], [5.928, 4.455, 15.042], [5.52, 7.258, 16.944], [1.944, 10.193, 20.705], [6.798, 5.52, 12.612], [8.917, 6.726, 22.34], [1.401, 5.487, 17.848], [0.721, 2.794, 18.426], [8.034, 1.491, 17.644], [7.281, 4.601, 14.1], [2.826, 6.369, 20.018], [3.572, 0.617, 18.741], [4.159, 1.555, 13.95], [0.746, 7.492, 21.719], [6.621, 5.998, 16.913], [8.941, 1.59, 22.642], [7.268, 9.948, 21.202], [9.601, 7.876, 17.453], [1.947, 9.245, 19.042], [2.772, 5.209, 18.787], [10.048, 2.021, 16.194], [9.638, 2.659, 17.694], [7.536, 4.031, 21.258], [5.755, 2.107, 13.968], [7.733, 0.481, 14.699], [3.138, 2.599, 14.784], [5.376, 0.809, 16.623], [3.988, 10.48, 14.501], [8.88, 9.667, 17.566], [9.831, 10.271, 20.668], [8.308, 5.61, 14.92], [4.461, 9.386, 20.91], [6.28, 3.361, 19.918], [0.144, 4.685, 20.925]]}, "structure_after_r2SCAN": {"cell_angstrom": [10.5, 10.5, 32.0], "elements": "Si Si O O O Si O Si Si O O Si O O Si O O O O O O Si O O Si Si Si Si O O O Si O O O O Si O Si O O O O O Si O O O Si O O Si O Si O O Si O O O Si O Si O O O O O Si O Si O O O O Hf O Hf O Hf O O Hf O Hf Hf O O Hf O O O Hf O Hf O Hf O O O Hf O Hf O Hf Hf O Hf O O O O O O O O O O O O Hf O O O O Hf Hf O O Hf O O O Hf Hf Hf O Hf O O Hf O O O O Tc O O O O O O Tc O O Tc O O O O Te Te Tc O Tc O O O O O O O O O O Tc O", "tags": "011011000100011110110110101111011001110111111100100100111010000011000100212111112222122221121212211111221112212111212121221212121222212221112211111111111111111111111111111111111", "positions_angstrom": [[5.265, 9.789, 6.319], [7.581, 5.746, 9.356], [9.391, 7.995, 15.343], [4.364, 3.748, 6.724], [8.723, 5.392, 10.471], [5.605, 0.724, 18.292], [2.082, 4.79, 7.375], [4.171, 7.804, 8.333], [0.012, 1.104, 7.046], [3.475, 9.366, 11.967], [4.382, 6.175, 8.052], [0.307, 8.926, 6.055], [2.952, 1.602, 7.529], [2.867, 4.255, 22.956], [9.303, 8.277, 11.445], [10.17, 1.147, 13.68], [8.062, 1.198, 12.068], [5.263, 8.869, 7.697], [9.606, 3.046, 11.035], [9.58, 9.657, 12.189], [6.665, 4.502, 8.845], [3.822, 7.863, 11.511], [1.787, 2.926, 9.277], [0.81, 10.486, 6.158], [0.294, 10.309, 13.04], [8.231, 9.89, 6.292], [0.433, 7.929, 14.922], [6.63, 6.838, 11.849], [2.688, 6.789, 11.927], [1.369, 0.383, 11.988], [0.596, 0.721, 8.544], [8.181, 2.288, 10.915], [8.483, 3.092, 13.803], [3.448, 6.298, 5.683], [4.139, 8.991, 5.393], [7.982, 7.648, 12.165], [2.877, 0.274, 11.515], [7.895, 1.998, 9.308], [2.056, 1.378, 8.862], [0.882, 6.648, 13.909], [9.102, 8.394, 9.859], [0.938, 9.249, 14.053], [6.545, 6.619, 10.245], [9.935, 3.89, 16.997], [10.084, 4.5, 10.486], [3.757, 1.476, 12.196], [1.498, 8.148, 5.264], [10.365, 4.466, 8.851], [8.596, 1.435, 13.59], [6.758, 9.815, 5.633], [2.825, 8.132, 7.474], [6.571, 2.999, 9.393], [8.307, 6.558, 8.144], [2.994, 7.885, 5.867], [3.983, 7.965, 9.904], [2.905, 0.52, 9.919], [1.138, 6.458, 12.317], [8.932, 0.849, 6.683], [0.195, 7.498, 11.545], [9.318, 9.075, 5.365], [3.603, 5.219, 6.944], [0.397, 2.699, 6.936], [4.455, 2.186, 7.331], [5.073, 0.924, 6.494], [6.755, 3.151, 11.017], [0.69, 5.053, 11.55], [5.297, 2.321, 8.73], [10.45, 8.149, 7.473], [1.056, 3.74, 8.044], [5.229, 7.514, 12.232], [9.045, 8.014, 8.302], [8.076, 9.159, 7.725], [2.787, 5.507, 26.627], [8.736, 8.019, 19.609], [9.783, 5.507, 26.624], [8.943, 0.21, 19.466], [7.8, 1.781, 20.526], [6.704, 8.386, 20.435], [6.907, 6.863, 21.625], [10.105, 3.039, 21.343], [9.776, 2.698, 26.683], [2.782, 0.256, 26.633], [1.034, 1.548, 26.261], [1.038, 0.295, 24.678], [7.706, -0.004, 16.518], [9.789, 9.386, 25.164], [9.788, 0.258, 26.635], [1.033, 3.021, 24.875], [4.535, 6.797, 26.259], [10.015, 2.054, 19.418], [0.767, 8.09, 19.11], [6.284, 7.947, 26.686], [7.928, 5.493, 22.572], [6.28, 0.256, 26.62], [10.133, 8.142, 21.207], [8.043, 0.29, 24.677], [2.786, 4.134, 25.156], [5.856, 2.186, 18.976], [1.328, 1.886, 21.362], [6.866, 10.221, 18.701], [2.58, 1.602, 19.791], [6.334, 9.646, 23.102], [9.78, 4.132, 25.158], [8.021, 5.543, 24.677], [1.05, 5.603, 22.498], [4.536, -0.061, 22.387], [7.526, 4.127, 18.542], [6.278, 4.137, 25.16], [2.787, 2.699, 26.684], [5.708, 7.663, 18.651], [2.785, 7.949, 26.685], [2.722, 9.871, 23.088], [5.979, 1.68, 22.695], [6.288, 4.304, 23.075], [8.039, 8.267, 24.874], [6.738, 8.658, 16.29], [6.28, 5.505, 26.638], [9.998, 9.311, 22.974], [4.523, 0.288, 24.672], [9.853, 4.226, 23.048], [6.286, 9.378, 25.156], [6.277, 2.697, 26.684], [5.649, 4.114, 20.686], [4.536, 8.263, 24.866], [3.349, 3.583, 19.83], [4.53, 1.548, 26.253], [4.614, 3.332, 22.461], [4.532, 3.011, 24.859], [3.912, 1.678, 21.442], [8.034, 6.796, 26.261], [1.038, 8.267, 24.864], [1.039, 5.544, 24.672], [8.027, 3.017, 24.865], [0.904, 0.197, 22.472], [1.038, 6.801, 26.255], [2.786, 9.385, 25.158], [4.539, 5.54, 24.675], [7.687, 0.667, 22.668], [1.117, 7.929, 16.424], [1.548, 0.207, 18.402], [8.03, 1.55, 26.255], [9.79, 7.947, 26.687], [4.842, 5.175, 18.009], [4.809, 6.794, 15.967], [6.413, 4.356, 15.44], [6.073, 7.198, 17.0], [2.49, 10.078, 20.66], [6.662, 5.425, 12.74], [9.593, 6.597, 22.356], [2.106, 5.481, 18.016], [1.59, 2.731, 18.21], [8.694, 1.409, 17.566], [7.43, 4.525, 14.138], [3.582, 6.407, 20.12], [4.084, 0.452, 18.692], [4.547, 1.612, 13.856], [1.388, 7.343, 21.649], [7.373, 6.128, 16.954], [9.608, 1.47, 22.606], [7.922, 9.88, 21.108], [9.976, 7.736, 17.633], [2.458, 9.193, 18.986], [3.439, 5.159, 18.992], [10.858, 1.493, 16.185], [10.489, 2.403, 17.544], [8.268, 4.148, 21.013], [5.912, 2.617, 13.62], [7.803, 0.603, 14.654], [3.471, 2.286, 14.941], [5.923, 0.878, 16.713], [4.942, 10.555, 14.308], [9.347, 9.542, 17.598], [10.435, 10.131, 20.636], [8.593, 5.59, 14.639], [5.051, 9.319, 20.85], [6.978, 3.317, 19.88], [0.784, 4.544, 20.881]]}, "run_times": ["melt and quench of 2 cells with the learned potential PET-MAD, 64 runs (177 atoms): 2,347 to 5,969 s each on 4 vCPUs (AMD EPYC, Intel Xeon).", "r²SCAN relaxation, 125 runs (177 atoms): 145 to 1,381 s each on 16 vCPUs (AMD EPYC, Intel Xeon).", "HSE06 single point, 3 runs (177 atoms): 746 to 1,164 s each on 16 vCPUs (AMD EPYC)."]}